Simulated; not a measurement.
{"step": "Ta(CH3C(CH2)(CH3)N)* → Ta* + CH3C(CH2)(CH3)N*", "face": "ε-TaN(10-11)", "about": "Part of a network of reactions for the thermal atomic layer deposition of TaN on itself. The slab was cut from the crystal at rev-vdW-DF2's lattice (a = 5.210, c = 2.913 Å), and is 9.2 Å thick, with its lowest 58% of atoms held and N outermost. In rev-vdW-DF2 it had the lowest surface energy of 12 endings with the film's own formula, of 4 low-index faces that aren't polar, each in its smallest cell. In rev-vdW-DF2's tests of this slab with Cl, CO and an adatom, a finer k-mesh than the energies' moved an energy of adsorption by up to 0.02 eV (0.7%), a wider cell (where the site was the same) by 0.006 eV (0.3%), and more held layers by 0.03 eV (1.1%), where the percentages are of those energies' mean size. Vibrations are taken on a rigid slab, so by the reduced mass the stretch of a bond to one of its N, other than H's, can be a quarter or more too low. The film is taken to be this form of the crystal, though it may grow in another, or be amorphous.", "method": "Plane-wave PAW DFT in our DFT code. rev-vdW-DF2 made the structures and vibrations, from starts that learned potentials proposed, and r²SCAN+rVV10, optB88-vdW and RPBE are single points on those structures. optB88-vdW is close kin to rev-vdW-DF2, so their agreement shows little, and RPBE has no dispersion, so it binds large fragments too weakly. A star marks what is adsorbed. Each fragment is alone in its cell on a clean face, where a film that grows is crowded and rough. Energies are electronic, with no zero-point energy unless they say so. The slab is Ta48N48, with its lowest 56 atoms held, in a cell of 1.12 nm² by 27.5 Å, with a dipole correction. Its k-mesh is 2×2 shifted for structures and 3×3 shifted for energies, which are extrapolated from a Gaussian smearing of 0.2 eV. Each energy had a search for lower electronic states. rev-vdW-DF2's also tested for a magnet, and the other methods have spin only where it found one. Wavenumbers are with the slab held still, so by the reduced mass the stretch of a bond to one of its atoms is too low, by up to about half where that atom is much the lighter. Reactants and products are each at their lowest found, and apart, from runs that aren't among those timed here. Atoms count as bonded within 1.22 times the sum of their covalent radii plus 0.1 Å, and hollows of different stacking aren't told apart.", "search": "The learned potential PET-MAD began 18 scans and 40 guesses with the bonds half made, and refined the lowest, which it also tried at 24 other places. Another learned potential climbed from 32 copies of the lowest tops. DFT tried 2 of the lowest paths, and a lower one may exist. Moves between sites and conformers are taken to be faster than the step. One calculator jumped between all these structures, which is the likely cause of any warning on its trajectory's energy.", "known_errors": ["Against 15 barriers of small molecules on Ru, Rh, Ir and NiAl, derived from measurements (three are those of functionals that match molecular beams, one of them RPBE), the mean absolute error was 0.41 eV (46% of the mean size) in rev-vdW-DF2, 0.50 (55%) in r²SCAN+rVV10, 0.35 (39%) in optB88-vdW and 0.16 (18%) in RPBE. On average rev-vdW-DF2 put the 7 from the gas 0.56 eV (77%) too low, the 5 splittings on the surface 0.29 eV (31%) too low and the 3 recombinations 0.28 eV (22%) too high. In rev-vdW-DF2, 29 differences between them of over 0.2 eV (0.87 on average) were 58% off, and 86% had the right sign. So rev-vdW-DF2 missed our pass mark (0.2 eV and 25%, with differences under 50% off and 85% right in sign). RPBE met it. Trends between faces are barely tested. No measured case had a halogen, a precursor or a large ligand, or was on Mo or a silicide.", "In all 26 whole reactions that were checked against tabulated enthalpies (of metal halides, carbonyls and RuO₄), all four methods put the way from the gaseous precursor to the film too far uphill, by a mean 1.6 to 1.9 eV a molecule (47% to 57% of the mean size). Their spread doesn't show this error, and how it's shared among the steps is unknown.", "A random 162 steps were searched again on PET-MAD alone, about three times as hard and from another seed. In rev-vdW-DF2 its top was over 0.1 eV lower (about 14% of a typical barrier) in 24, and that much higher in 11. Only 10 of the lower ones were converged saddles that lead to the products, and those were at most 0.5 eV lower.", "As a test of the program alone, VASP made r²SCAN+rVV10 single points on the same structures for 1099 steps of smaller fragments without spin. Its barriers differed from our DFT code's by a mean 0.004 eV (0.6% of their mean size), and by at most 0.03."], "outcome": "The top is a saddle that was converged on DFT's forces, with a negative curvature along its mode. DFT relaxations from its two sides gave the structures before and after it. Those could stop at 0.05 eV/Å, so either may be a shelf and no true minimum.", "top_above_the_reactants_eV": {"rev-vdW-DF2": 1.16, "r²SCAN+rVV10": 1.2, "optB88-vdW": 1.14, "RPBE": 1.38, "range": "0.24 eV, 20% of their mean size (0.06 eV without RPBE)"}, "reaction_energy_eV": {"rev-vdW-DF2": 0.75, "r²SCAN+rVV10": 0.86, "optB88-vdW": 0.7, "RPBE": 0.8, "range": "0.16 eV, 21% of their mean size (0.16 eV without RPBE)", "signs": "agree"}, "rates": {"about": "By transition-state theory, at kT/h over the highest in free energy of the top and the two sides, with no tunnelling, diffusion or count of equivalent paths. Where two fragments meet, a constant is per site, and is to be multiplied by both coverages. The adsorbate's atoms vibrate harmonically on a rigid slab, with imaginary modes and those under 50 cm⁻¹ raised to that, which understates the entropy of what is loosely bound.", "°C": [200, 300, 400], "forward": {"rev-vdW-DF2_zero_point_change_to_the_top_eV": -0.06, "rev-vdW-DF2_prefactor_over_the_top_at_300_°C_per_s": "4.0e+12", "log10_rate_constant_per_s": {"rev-vdW-DF2": [0.9, 3.0, 4.4], "r²SCAN+rVV10": [0.4, 2.6, 4.1], "optB88-vdW": [1.1, 3.1, 4.6], "RPBE": [-1.5, 1.0, 2.8], "range": [2.6, 2.1, 1.8], "range_without_RPBE": [0.7, 0.5, 0.5]}}, "backward": {"rev-vdW-DF2_zero_point_change_to_the_top_eV": -0.05, "rev-vdW-DF2_prefactor_over_the_top_at_300_°C_per_s": "2.9e+12", "log10_rate_constant_per_s": {"rev-vdW-DF2": [8.7, 9.3, 9.8], "r²SCAN+rVV10": [9.3, 9.9, 10.3], "optB88-vdW": [8.3, 9.0, 9.6], "RPBE": [6.7, 7.8, 8.5], "range": [2.6, 2.1, 1.8], "range_without_RPBE": [1.0, 0.9, 0.7]}}}, "in_rev-vdW-DF2": {"apart": {"Ta(CH3C(CH2)(CH3)N)*": "Ta to 2 N and 4 Ta; C to 2 Ta; H to 1 Ta; N to 1 Ta", "Ta*": "Ta to 2 N and 4 Ta", "CH3C(CH2)(CH3)N*": "C to 1 Ta; N to 3 Ta"}, "along_the_path": {"before": {"eV_against_the_top_on_the_structures_mesh": -1.15, "parting_Ta1–N14_Å": 1.93, "bonded": "Ta to 2 N and 4 Ta; C to 2 Ta; H to 1 Ta; N to 1 Ta"}, "top": {"eV_against_the_top_on_the_structures_mesh": 0.0, "parting_Ta1–N14_Å": 3.17, "bonded": "Ta to 2 N and 4 Ta; C to 1 Ta; N to 3 Ta"}, "after": {"eV_against_the_top_on_the_structures_mesh": -0.52, "parting_Ta1–N14_Å": 3.91, "bonded": "Ta to 2 N and 4 Ta; C to 1 Ta; N to 3 Ta"}}, "at_the_top": {"bonds_to_the_slab_Å": {"Ta1–N(s)": [2.0, 2.01], "Ta1–Ta(s)": [2.79, 2.8, 3.11, 3.21], "C2–Ta(s)": [2.26], "N14–Ta(s)": [2.13, 2.25, 2.54]}, "own_bonds_Å": {"C2–C5": 1.56, "C5–C6": 1.55, "C5–C10": 1.53, "C5–N14": 1.5}, "bader_charge_e": -0.53, "bader_charges_e": {"Ta1": 0.99, "C2": -0.44, "C5": 0.35, "C6": -0.05, "C10": 0.02, "N14": -1.28}, "work_function_eV": {"clean": 4.28, "with_it": 3.63}, "d_band_centre_of_the_bonded_atoms_when_clean_eV": 0.94, "largest_move_of_a_slab_atom_Å": 0.23, "wavenumbers_cm-1": "126i 90 105 129 136 151 192 245 278 293 331 344 419 479 510 557 596 748 858 883 921 946 1006 1030 1113 1141 1211 1269 1350 1381 1400 1421 1431 1443 2679 2834 2904 2929 2948 2991 2994 3019", "structure_Å": "Ta1 0.00 0.00 0.91; C2 1.75 4.44 1.62; H3 0.66 4.60 1.70; H4 2.22 5.01 2.44; C5 2.06 2.92 1.73; C6 1.00 2.15 2.56; H7 0.93 2.48 3.61; H8 1.30 1.07 2.59; H9 -0.01 2.28 2.11; C10 3.43 2.70 2.40; H11 3.41 3.10 3.42; H12 4.21 3.24 1.84; H13 3.71 1.64 2.42; N14 2.01 2.37 0.33; Ta(s) -1.71 0.12 -1.28; Ta(s) 0.25 2.70 -0.82; Ta(s) 0.29 -2.54 -0.86; N(s) 0.34 0.64 -0.95; Ta(s) 2.43 0.00 -0.48; N(s) -1.20 -1.43 0.19; Ta(s) 2.42 5.18 -0.41; Ta(s) 3.69 2.58 -1.16"}}, "run_times": ["a search for a fragment's poses with the learned potential PET-MAD (110 atoms): 1,391 s on 16 vCPUs (Intel Xeon).", "a search for a step's saddles with the learned potential PET-MAD (110 atoms): 1,531 s on 16 vCPUs (Intel Xeon).", "rev-vdW-DF2 search for a saddle and its ends in our DFT code, with the learned potential PET-MAD choosing the steps (110 atoms): 1,384 s on 16 vCPUs (AMD EPYC).", "rev-vdW-DF2 relaxation of a slab in our DFT code (96 atoms): 72 s on 16 vCPUs (AMD EPYC).", "rev-vdW-DF2 single point on a slab in our DFT code, with a search for lower electronic states, 2 runs (96 atoms): 88 to 674 s each on 16 vCPUs (AMD EPYC, Intel Xeon).", "r²SCAN+rVV10 single point on a slab in our DFT code, with a search for lower electronic states, 2 runs (96 to 110 atoms): 280 to 319 s each on 16 vCPUs (AMD EPYC).", "optB88-vdW single point on a slab in our DFT code, with a search for lower electronic states, 2 runs (96 to 110 atoms): 127 to 147 s each on 16 vCPUs (AMD EPYC, Intel Xeon).", "RPBE single point on a slab in our DFT code, with a search for lower electronic states, 2 runs (96 to 110 atoms): 103 to 347 s each on 16 vCPUs (Intel Xeon).", "searches for saddles and their ends with a learned potential, and not DFT (110 atoms): 24 s on one shared H100.", "a run of our DFT code that needed more memory (110 atoms): 1,330 s on 16 vCPUs (Intel Xeon).", "rev-vdW-DF2 single point on a slab in our DFT code, with a search for lower electronic states (110 atoms): 1,154 s on 32 vCPUs (Intel Xeon).", "rev-vdW-DF2 force constants of an adsorbate by finite differences in our DFT code, 3 runs (110 atoms): 768 to 1,651 s each on 16 vCPUs (AMD EPYC, Intel Xeon)."]}